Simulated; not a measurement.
{"material": "YRh₅ on Si(110)", "family": "metallic compounds on silicon and germanium", "design": {"semiconductor": "Si", "face": "(110)", "contact": "YRh5"}, "name": "YRh₅ on Si(110)", "semiconductor": "Si", "semiconductor_face": "(110)", "contact": "YRh5", "contact_structure": "relaxed from COD 1523668", "contact_space_group": "P6/mmm", "spin": "none, so any magnetic order is left out", "terminating_element": null, "segregated_element": null, "method": "Periodic cells of alternating semiconductor and contact, each with two interfaces and its own orientation of the contact, which takes the strain. The learned potential PET-MAD chose each cell's endings and arrangement. Our DFT code then relaxed all but the semiconductor's middle in r²SCAN (PAW, 480 eV). A barrier joins r²SCAN's Fermi level to the bulk's HSE06 band edges through the electrostatic potential in that middle, with spin–orbit coupling in the valence edge. It and the interface energy are means of the cell's two interfaces. The interface energy is against the bulk semiconductor and the strained contact, whose strain energy is the learned potential's, at the chemical potentials given, and against the pure element for any added atoms. A relaxation has settled once its forces are under 0.12 eV/Å and the next step promises under 0.03 eV, or once they are under 0.35 eV/Å and two steps have gained under 0.03 eV.", "check_against_measurements": {"summary": "This method failed its comparison with measurements on such contacts. Against published barriers of 12 compound contacts on Si and Ge, half of them sputtered nitrides and most with one reading, it was 0.30 eV off (root mean square). The difference between two contacts was 0.36 eV off, which is worse than the 0.26 eV of predicting none, and had the right sign in only 7 of 18 pairs that differ by 0.2 eV or more. Three of the nitrides, including the worst miss, had an amorphous layer at the interface, which the calculation lacks, but it fails without them too. SiGe and interface energies are unchecked. So these values are this method's, and aren't known to be a real contact's.", "properties": {}}, "notes": ["every interface is clean and at 0 K; the search lets the outer 3 to 4 Å of each crystal mix, which for a reactive metal can take up most or all of the contact, as that may be only 11 Å thick", "the search is short and can miss the lowest arrangement, and the barriers have no image lowering or band bending", "the k-mesh is shifted to leave out the zone's centre, so states at a band's very edge aren't sampled; a negative barrier means that the Fermi level lies in the band, and its size is rough", "VASP supplied the band edges' small steps from the k-mesh to the true extrema, and the spin–orbit shift"], "caution": "Some of these results are doubtful; see the notes after them.", "electron_barrier_eV": 0.46, "hole_barrier_eV": 0.66, "hse06_band_gap_eV": 1.12, "interface_energy_J_per_m2": -3.61, "values_are": "means over the cells", "cells_without_a_result": 0, "barrier_standard_error_eV": 0.14, "barrier_standard_error_is": "from the 0.14 eV by which such a contact's cells usually scatter", "chemical_potentials_against_the_elements_eV": {"Si": 0.0, "Y": -0.98, "Rh": -0.2}, "cells": [{"contact_face": "(10-10)", "contact_strains_percent": [-0.7, -5.2], "area_angstrom2": 83.7, "formula": "Rh76Si104Y15", "electron_barrier_eV": 0.46, "hole_barrier_eV": 0.66, "interface_energy_J_per_m2": -3.61, "rough_electron_barriers_at_the_semiconductors_upper_and_lower_faces_from_the_field_in_its_middle_eV": [0.38, 0.53], "depth_of_the_deepest_atom_whose_bonding_differs_from_the_bulks_angstrom": 5.8, "k_mesh": [4, 2, 1], "largest_force_eV_per_angstrom": 0.119, "relaxation_settled": true, "thickest_mixed_layer_angstrom": 6.6, "contact_atoms": 91, "contact_atoms_over_3.6_angstrom_from_the_semiconductors": 28, "structure_from_the_learned_potential": {"lattice_angstrom": [[3.846, 5.44, 0.0], [-11.539, 5.44, 0.0], [3.883, 2.221, 39.761]], "species": ["Si", "Y", "Y", "Y", "Si", "Rh", "Rh", "Rh", "Rh", "Y", "Si", "Si", "Rh", "Rh", "Rh", "Si", "Si", "Rh", "Rh", "Rh", "Rh", "Y", "Si", "Si", "Si", "Rh", "Rh", "Si", "Si", "Y", "Rh", "Rh", "Si", "Rh", "Rh", "Rh", "Si", "Rh", "Si", "Si", "Si", "Si", "Si", "Si", "Si", "Si", "Si", "Si", "Si", "Si", "Si", "Si", "Si", "Si", "Si", "Si", "Si", "Si", "Si", "Si", "Si", "Si", "Si", "Si", "Si", "Si", "Si", "Si", "Si", "Si", "Si", "Si", "Si", "Si", "Si", "Si", "Si", "Si", "Si", "Si", "Si", "Si", "Si", "Si", "Si", "Si", "Si", "Si", "Si", "Si", "Si", "Si", "Si", "Si", "Si", "Si", "Si", "Si", "Si", "Si", "Si", "Si", "Si", "Si", "Si", "Si", "Si", "Si", "Si", "Si", "Si", "Si", "Si", "Si", "Si", "Rh", "Rh", "Rh", "Si", "Si", "Si", "Y", "Si", "Rh", "Si", "Rh", "Rh", "Si", "Rh", "Rh", "Rh", "Si", "Rh", "Si", "Si", "Rh", "Rh", "Si", "Rh", "Rh", "Rh", "Si", "Si", "Rh", "Rh", "Si", "Si", "Rh", "Rh", "Rh", "Rh", "Y", "Y", "Y", "Y", "Rh", "Rh", "Rh", "Rh", "Rh", "Rh", "Rh", "Rh", "Rh", "Rh", "Rh", "Rh", "Rh", "Rh", "Rh", "Rh", "Y", "Y", "Y", "Y", "Rh", "Rh", "Rh", "Rh", "Rh", "Rh", "Rh", "Rh", "Rh", "Rh", "Rh", "Rh", "Rh", "Rh", "Rh", "Rh", "Rh", "Rh", "Rh", "Rh"], "cartesian_positions_angstrom": [[-0.875, -0.074, -16.298], [-6.646, 2.802, -15.543], [-1.75, 4.568, -15.392], [-7.318, 6.712, -15.092], [-9.251, 4.141, -15.342], [-4.414, 5.891, -15.114], [4.02, 4.364, -14.446], [-0.89, 1.595, -14.628], [0.086, 6.817, -14.807], [1.32, 3.398, -14.522], [-4.408, 3.648, -14.154], [-2.508, 2.521, -13.21], [-10.106, 6.261, -12.961], [-8.468, 3.86, -13.154], [-5.949, 5.071, -13.074], [-4.125, 6.971, -13.022], [-0.578, 5.681, -12.838], [-8.068, 8.232, -12.418], [-3.03, 4.891, -12.63], [-1.86, 7.613, -12.579], [-0.534, 3.429, -12.315], [2.526, 5.563, -12.172], [-7.898, 5.86, -11.977], [-6.444, 9.714, -11.533], [1.533, 2.627, -11.278], [-5.757, 7.368, -11.456], [-2.879, 2.455, -10.822], [-2.194, 4.682, -10.448], [-1.048, 6.859, -10.414], [-5.754, 4.329, -10.477], [0.202, 4.914, -10.06], [0.822, 0.733, -9.897], [-0.586, 2.641, -10.061], [-3.285, 6.761, -9.983], [-7.954, 6.767, -9.839], [2.958, 3.975, -9.7], [-1.725, 0.671, -9.206], [-4.651, 9.391, -9.927], [-5.668, 6.965, -9.191], [-3.804, 3.062, -8.595], [1.844, 2.527, -8.154], [-11.214, 4.451, -7.772], [-4.103, 5.338, -8.21], [-9.091, 5.543, -8.265], [-2.11, 7.61, -8.012], [-0.041, 3.972, -7.835], [-1.839, 2.378, -7.597], [-7.476, 3.893, -7.615], [-5.707, 8.3, -7.356], [-5.806, 6.775, -5.638], [-1.904, 6.748, -5.801], [-9.563, 6.873, -5.884], [-1.948, 1.249, -5.624], [-7.678, 5.422, -5.791], [-3.876, 5.505, -5.808], [-11.498, 5.507, -5.714], [-0.014, 5.332, -5.83], [-7.693, 4.08, -3.846], [-3.846, 4.08, -3.846], [-7.693, 9.519, -3.846], [0.0, 4.08, -3.846], [-5.77, 8.159, -3.846], [-5.77, 2.72, -3.846], [-9.616, 8.159, -3.846], [-1.923, 2.72, -3.846], [-5.77, 6.8, -1.923], [-1.923, 6.8, -1.923], [-9.616, 6.8, -1.923], [-1.923, 1.36, -1.923], [-7.693, 5.44, -1.923], [-3.846, 5.44, -1.923], [-11.539, 5.44, -1.923], [0.0, 5.44, -1.923], [-7.693, 4.08, 0.0], [-3.846, 4.08, 0.0], [-7.693, 9.519, 0.0], [0.0, 4.08, 0.0], [-5.77, 8.159, 0.0], [-5.77, 2.72, 0.0], [-9.616, 8.159, 0.0], [-1.923, 2.72, 0.0], [-5.77, 6.8, 1.923], [-1.923, 6.8, 1.923], [-9.616, 6.8, 1.923], [-1.923, 1.36, 1.923], [-7.693, 5.44, 1.923], [-3.846, 5.44, 1.923], [-11.539, 5.44, 1.923], [0.0, 5.44, 1.923], [-7.693, 4.08, 3.846], [-3.846, 4.08, 3.846], [-7.693, 9.519, 3.846], [0.0, 4.08, 3.846], [-5.77, 8.159, 3.846], [-5.77, 2.72, 3.846], [-9.616, 8.159, 3.846], [-1.923, 2.72, 3.846], [-5.79, 6.8, 5.749], [-1.873, 6.804, 5.819], [-9.642, 6.828, 5.839], [-2.007, 1.46, 5.895], [-7.717, 5.462, 5.734], [-3.8, 5.407, 5.78], [-11.616, 5.541, 5.631], [0.01, 5.37, 5.871], [-2.608, 3.649, 7.357], [-7.909, 9.68, 7.52], [-5.015, 4.632, 7.703], [-5.912, 8.342, 7.515], [-7.655, 4.017, 7.588], [-2.119, 7.793, 7.958], [-1.087, 1.156, 8.175], [-0.392, 4.357, 8.063], [-9.474, 7.87, 8.021], [0.396, 6.332, 9.104], [-2.714, 5.671, 8.766], [-3.957, 3.146, 9.23], [0.181, 2.479, 9.541], [-4.905, 6.023, 9.556], [-6.649, 7.864, 9.668], [-7.85, 4.802, 9.757], [2.498, 4.615, 10.187], [-1.928, 3.085, 10.567], [-8.792, 6.92, 10.097], [-1.797, 6.03, 10.828], [-3.504, 7.922, 10.404], [0.24, 6.811, 11.449], [-5.3, 3.244, 11.37], [-5.912, 9.601, 10.975], [-3.81, 5.063, 11.477], [-6.436, 6.027, 11.339], [-10.718, 6.283, 11.38], [-1.269, 4.437, 12.535], [-7.748, 7.887, 12.154], [-3.791, 9.266, 12.374], [1.494, 2.957, 12.338], [-1.09, 1.782, 12.421], [1.37, 5.217, 12.858], [-2.318, 7.078, 12.99], [-7.842, 10.163, 12.992], [-8.834, 5.855, 12.986], [-4.614, 6.518, 13.242], [-3.246, 3.151, 13.158], [-5.602, 4.382, 13.514], [-5.831, 8.468, 13.407], [0.75, 1.49, 14.045], [-0.586, 5.97, 14.24], [0.527, 3.978, 14.767], [-0.616, 8.052, 15.136], [-5.668, 6.595, 15.379], [-6.376, 10.362, 15.264], [-8.234, 8.044, 15.313], [-2.979, 5.141, 15.509], [-3.784, 8.978, 15.407], [2.081, 6.626, 15.45], [-0.39, 5.787, 16.645], [-5.377, 4.444, 16.788], [-6.037, 8.572, 17.193], [0.789, 1.813, 16.392], [1.463, 4.128, 17.316], [-3.397, 2.981, 17.501], [-4.285, 6.719, 17.594], [-9.125, 5.642, 17.511], [-7.72, 10.435, 17.564], [-0.904, 3.356, 17.574], [-1.876, 7.538, 17.733], [-6.706, 6.221, 17.955], [1.862, 6.484, 18.255], [-2.467, 5.179, 18.54], [-3.735, 9.207, 18.304], [-8.41, 7.989, 18.456], [0.56, 1.638, 19.663], [-0.198, 5.882, 20.076], [-5.045, 4.472, 19.802], [-5.984, 8.556, 20.158], [2.583, 4.614, 19.896], [-2.095, 3.043, 19.902], [-3.14, 7.312, 19.963], [-8.133, 5.712, 19.982], [2.305, 6.53, 21.582], [-2.764, 5.17, 21.313], [-3.425, 9.342, 21.56], [-8.686, 7.891, 21.132], [-7.502, 10.134, 22.121], [-0.832, 3.594, 22.136], [-1.843, 7.463, 22.239], [-6.786, 6.421, 22.124], [-9.013, 5.281, 22.723], [1.638, 4.161, 22.708], [-3.314, 2.798, 22.208], [-4.334, 7.044, 22.382], [0.707, 1.698, 22.871], [-0.2, 5.829, 23.264], [-5.163, 4.548, 22.884], [-6.215, 8.512, 23.841]]}, "structure_relaxed_in_r2scan": {"lattice_angstrom": [[3.846, 5.44, 0.0], [-11.539, 5.44, 0.0], [3.852, 2.141, 39.902]], "species": ["Si", "Y", "Y", "Y", "Si", "Rh", "Rh", "Rh", "Rh", "Y", "Si", "Si", "Rh", "Rh", "Rh", "Si", "Si", "Rh", "Rh", "Rh", "Rh", "Y", "Si", "Si", "Si", "Rh", "Rh", "Si", "Si", "Y", "Rh", "Rh", "Si", "Rh", "Rh", "Rh", "Si", "Rh", "Si", "Si", "Si", "Si", "Si", "Si", "Si", "Si", "Si", "Si", "Si", "Si", "Si", "Si", "Si", "Si", "Si", "Si", "Si", "Si", "Si", "Si", "Si", "Si", "Si", "Si", "Si", "Si", "Si", "Si", "Si", "Si", "Si", "Si", "Si", "Si", "Si", "Si", "Si", "Si", "Si", "Si", "Si", "Si", "Si", "Si", "Si", "Si", "Si", "Si", "Si", "Si", "Si", "Si", "Si", "Si", "Si", "Si", "Si", "Si", "Si", "Si", "Si", "Si", "Si", "Si", "Si", "Si", "Si", "Si", "Si", "Si", "Si", "Si", "Si", "Si", "Si", "Rh", "Rh", "Rh", "Si", "Si", "Si", "Y", "Si", "Rh", "Si", "Rh", "Rh", "Si", "Rh", "Rh", "Rh", "Si", "Rh", "Si", "Si", "Rh", "Rh", "Si", "Rh", "Rh", "Rh", "Si", "Si", "Rh", "Rh", "Si", "Si", "Rh", "Rh", "Rh", "Rh", "Y", "Y", "Y", "Y", "Rh", "Rh", "Rh", "Rh", "Rh", "Rh", "Rh", "Rh", "Rh", "Rh", "Rh", "Rh", "Rh", "Rh", "Rh", "Rh", "Y", "Y", "Y", "Y", "Rh", "Rh", "Rh", "Rh", "Rh", "Rh", "Rh", "Rh", "Rh", "Rh", "Rh", "Rh", "Rh", "Rh", "Rh", "Rh", "Rh", "Rh", "Rh", "Rh"], "cartesian_positions_angstrom": [[-0.852, -0.04, -16.328], [-6.638, 2.74, -15.631], [-1.743, 4.501, -15.502], [-7.282, 6.705, -15.092], [-9.252, 4.143, -15.438], [-4.413, 5.848, -15.171], [4.046, 4.367, -14.482], [-0.868, 1.625, -14.646], [0.098, 6.821, -14.856], [1.344, 3.405, -14.569], [-4.413, 3.623, -14.206], [-2.488, 2.515, -13.247], [-10.088, 6.259, -13.022], [-8.56, 3.824, -13.244], [-5.961, 5.015, -13.11], [-4.138, 6.965, -13.106], [-0.605, 5.682, -12.944], [-8.026, 8.197, -12.438], [-3.036, 4.881, -12.696], [-1.868, 7.572, -12.59], [-0.528, 3.475, -12.344], [2.539, 5.559, -12.155], [-7.901, 5.798, -12.034], [-6.42, 9.671, -11.541], [1.538, 2.614, -11.362], [-5.709, 7.285, -11.465], [-2.835, 2.502, -10.835], [-2.159, 4.726, -10.512], [-1.0, 6.882, -10.478], [-5.711, 4.356, -10.525], [0.227, 4.928, -10.044], [0.805, 0.733, -9.918], [-0.552, 2.672, -10.083], [-3.241, 6.777, -9.965], [-7.987, 6.79, -9.893], [2.939, 3.968, -9.693], [-1.693, 0.694, -9.196], [-4.585, 9.389, -10.01], [-5.72, 6.998, -9.179], [-3.777, 3.098, -8.616], [1.817, 2.477, -8.209], [-11.179, 4.456, -7.821], [-4.16, 5.387, -8.21], [-9.03, 5.498, -8.365], [-2.077, 7.621, -8.034], [-0.029, 3.975, -7.832], [-1.835, 2.412, -7.565], [-7.444, 3.894, -7.587], [-5.672, 8.305, -7.324], [-5.797, 6.772, -5.628], [-1.902, 6.754, -5.807], [-9.578, 6.87, -5.888], [-1.949, 1.242, -5.613], [-7.678, 5.422, -5.779], [-3.868, 5.495, -5.814], [-11.495, 5.483, -5.737], [-0.017, 5.322, -5.833], [-7.693, 4.08, -3.846], [-3.846, 4.08, -3.846], [-7.693, 9.519, -3.846], [0.0, 4.08, -3.846], [-5.77, 8.159, -3.846], [-5.77, 2.72, -3.846], [-9.616, 8.159, -3.846], [-1.923, 2.72, -3.846], [-5.77, 6.8, -1.923], [-1.923, 6.8, -1.923], [-9.616, 6.8, -1.923], [-1.923, 1.36, -1.923], [-7.693, 5.44, -1.923], [-3.846, 5.44, -1.923], [-11.539, 5.44, -1.923], [0.0, 5.44, -1.923], [-7.693, 4.08, 0.0], [-3.846, 4.08, 0.0], [-7.693, 9.519, 0.0], [0.0, 4.08, 0.0], [-5.77, 8.159, 0.0], [-5.77, 2.72, 0.0], [-9.616, 8.159, 0.0], [-1.923, 2.72, 0.0], [-5.77, 6.8, 1.923], [-1.923, 6.8, 1.923], [-9.616, 6.8, 1.923], [-1.923, 1.36, 1.923], [-7.693, 5.44, 1.923], [-3.846, 5.44, 1.923], [-11.539, 5.44, 1.923], [0.0, 5.44, 1.923], [-7.693, 4.08, 3.846], [-3.846, 4.08, 3.846], [-7.693, 9.519, 3.846], [0.0, 4.08, 3.846], [-5.77, 8.159, 3.846], [-5.77, 2.72, 3.846], [-9.616, 8.159, 3.846], [-1.923, 2.72, 3.846], [-5.796, 6.794, 5.708], [-1.863, 6.783, 5.812], [-9.576, 6.8, 5.816], [-1.948, 1.49, 5.896], [-7.677, 5.398, 5.772], [-3.85, 5.484, 5.709], [-11.559, 5.528, 5.692], [0.066, 5.412, 5.81], [-1.925, 2.91, 7.97], [-7.809, 9.432, 7.49], [-4.682, 4.491, 7.653], [-5.8, 8.233, 7.532], [-7.617, 3.971, 7.649], [-2.054, 7.794, 7.95], [-0.721, 0.714, 8.082], [-0.085, 4.313, 7.912], [-9.432, 7.75, 8.001], [-0.063, 6.215, 9.246], [-2.427, 5.579, 8.708], [-3.818, 3.088, 9.295], [0.149, 2.303, 9.446], [-4.736, 5.742, 9.546], [-6.573, 7.746, 9.663], [-7.818, 4.647, 9.869], [2.355, 4.555, 10.173], [-1.91, 2.947, 10.694], [-8.787, 6.805, 10.089], [-1.916, 5.966, 10.916], [-3.644, 7.695, 10.541], [0.206, 6.736, 11.533], [-5.532, 3.289, 11.317], [-5.955, 9.472, 11.068], [-3.776, 4.786, 11.693], [-6.305, 5.982, 11.235], [-10.721, 6.165, 11.377], [-1.104, 4.369, 12.513], [-7.767, 7.874, 12.051], [-3.987, 9.084, 12.509], [1.431, 2.839, 12.32], [-1.112, 1.696, 12.559], [1.359, 5.117, 12.924], [-2.336, 7.003, 13.037], [-7.892, 10.08, 12.996], [-8.734, 5.854, 12.942], [-4.631, 6.373, 13.286], [-3.064, 3.027, 13.228], [-5.83, 4.302, 13.576], [-5.97, 8.226, 13.51], [0.819, 1.362, 14.079], [-0.61, 5.907, 14.298], [0.544, 3.922, 14.808], [-0.577, 8.039, 15.054], [-5.655, 6.421, 15.434], [-6.396, 10.257, 15.274], [-8.251, 7.902, 15.442], [-2.978, 5.061, 15.606], [-3.815, 8.995, 15.536], [2.104, 6.49, 15.524], [-0.421, 5.747, 16.652], [-5.335, 4.302, 16.913], [-6.043, 8.464, 17.17], [0.74, 1.721, 16.428], [1.446, 4.053, 17.4], [-3.37, 2.821, 17.483], [-4.287, 6.649, 17.669], [-9.151, 5.535, 17.587], [-7.726, 10.32, 17.676], [-0.907, 3.302, 17.685], [-1.856, 7.438, 17.899], [-6.714, 6.11, 17.956], [1.914, 6.414, 18.357], [-2.546, 5.066, 18.616], [-3.764, 9.105, 18.404], [-8.435, 7.874, 18.519], [0.588, 1.583, 19.738], [-0.216, 5.753, 20.135], [-5.094, 4.337, 19.923], [-6.018, 8.427, 20.169], [2.554, 4.495, 19.944], [-2.136, 2.961, 19.978], [-3.15, 7.209, 20.057], [-8.057, 5.641, 20.047], [2.33, 6.426, 21.583], [-2.819, 5.062, 21.414], [-3.505, 9.233, 21.651], [-8.72, 7.78, 21.226], [-7.527, 10.018, 22.19], [-0.868, 3.488, 22.206], [-1.875, 7.391, 22.317], [-6.831, 6.336, 22.272], [-9.061, 5.202, 22.79], [1.611, 4.09, 22.771], [-3.316, 2.656, 22.306], [-4.368, 6.939, 22.437], [0.708, 1.638, 22.993], [-0.267, 5.723, 23.354], [-5.18, 4.44, 22.973], [-6.217, 8.45, 23.925]]}}], "notes_on_the_results": {"notes": ["in its cell the two crystals have mixed, so the interface isn't abrupt: the barrier there is that of the mixed layer found, and not of the contact's own crystal and face, and the interface energy includes the heat of that reaction, as far as this thin cell and short search let it go"]}, "run_times": ["structure search with the learned potential PET-MAD (195 atoms): 1,010 s on 16 vCPUs (AMD EPYC).", "r²SCAN relaxation in our DFT code (195 atoms): 648 s on 16 vCPUs (AMD EPYC).", "r²SCAN single point in our DFT code (195 atoms): 970 s on 16 vCPUs (AMD EPYC)."]}